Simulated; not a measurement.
{"formula": "CaLaSn2", "space_group": "Amm2", "property": "electric field gradients and quadrupole couplings", "method": {"name": "r²SCAN", "program": "dft", "known_error": "In our tests on 74 crystals, 83 quadrupole couplings of various elements lay typically 10% from the measured ones, and within 25% four times in five, though small ones can be far off."}, "notes": ["The gradients are for atoms at rest. Vzz is the tensor's principal value of largest size. A coupling is the size of eQVzz/h, for the isotope's tabulated quadrupole moment Q (Stone, IAEA, INDC(NDS)-0833, 2021). A site's number counts its element's sites in the structure's order.", "Spin–orbit coupling is left out, which can move the gradients at and beside Sn. In our tests it moved some heavy elements' by next to nothing, and Bi's in Bi₂Se₃ by over half."], "caution": "Some of these results are doubtful; see the notes after them.", "structure": {"cell": {"a": 4.389, "b": 4.831, "c": 11.79}, "sites": [["Ca", "2a", 0, 0, 0], ["La", "2b", 0.5, 0, 0.2705], ["Sn", "2a", 0, 0, 0.7196], ["Sn", "2b", 0.5, 0, 0.5488]], "relaxed_in": "r²SCAN", "starting_structure": "a calculated one from the Alexandria database"}, "values": {"sites": {"Ca": {"Vzz_1e21_V_per_m2": 0.25, "asymmetry": 0.04, "isotope": "43Ca", "quadrupole_coupling_size_MHz": 0.246, "highest_NQR_line_MHz": 0.053}, "La": {"Vzz_1e21_V_per_m2": -5.09, "asymmetry": 0.33, "Vzz_axis": "along a", "isotope": "139La", "quadrupole_coupling_size_MHz": 25.4, "highest_NQR_line_MHz": 5.37}, "Sn1": {"Vzz_1e21_V_per_m2": -16.0, "asymmetry": 0.01}, "Sn2": {"Vzz_1e21_V_per_m2": -17.3, "asymmetry": 0.56}}}, "ground_state": {"method": "r²SCAN", "program": "dft", "energy_above_hull_meV_per_atom": 32, "magnetic_order": "none"}, "notes_on_the_results": {"notes": ["At Ca, Sn1 and Sn2, a coarser mesh of k-points may change the gradient by up to a quarter, or by 0.04 × 10²¹ V/m² where it is small."]}, "run_times": {"this_property": ["r²SCAN single point with electric field gradients, 2 runs (4 atoms): 22 s (3,234 k-points) and 57 s (8,064 k-points) on 16 vCPUs (AMD EPYC)."]}}